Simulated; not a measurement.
{"material": "MgSe₀.₁₈₇₅Te₀.₈₁₂₅/In₀.₁₂₅Al₀.₈₁₂₅Ga₀.₀₆₂₅Sb on MgSe₀.₁₈₇₅Te₀.₈₁₂₅(110)", "family": "junctions between semiconductors of different families", "design": {"substrate": "MgSe0.1875Te0.8125", "face": "110", "first": "MgSe0.1875Te0.8125", "second": "In0.125Al0.8125Ga0.0625Sb"}, "junction": "MgSe₀.₁₈₇₅Te₀.₈₁₂₅/In₀.₁₂₅Al₀.₈₁₂₅Ga₀.₀₆₂₅Sb on MgSe₀.₁₈₇₅Te₀.₈₁₂₅(110)", "substrate": "MgSe0.1875Te0.8125", "face": "110", "method": "VASP. Each layer is strained to the substrate's lattice and relaxed in r²SCAN+rVV10. Its band edges are HSE06's, plus the shift that spin–orbit coupling gives the valence edge in r²SCAN. A superlattice of the two, relaxed in r²SCAN, lines them up. An alloy's conduction edge is the centre of its lowest unfolded valley. Its valence edge comes from the centre of its cell's three top levels, split again by the standard three-band formula, with its parents' calculated splitting under this strain and the cell's own strength of spin–orbit coupling.", "check_against_measurements": {"summary": "Against 14 measured junctions between families, the barrier for holes missed by 0.38 eV on average and by up to 0.75. Ten have germanium or its tin alloy as one side, six of them from one laboratory, and all ten steps came out too large in size. Only two join a III–V to a II–VI, and both came out about 0.2 eV too small. The other two, with silicon and copper chloride, came out 0.6 eV too small, and silicon-rich layers were left out of these rules after that was seen. Ten were measured on (001), where the offset depends on the interface's make-up, and all were calculated on (110). Barriers for electrons missed by 0.34 on average, their changes were no better than predicting none, and the gaps weren't scored.", "properties": {"barrier for holes": {"bar": "missed, with values 0.38 eV off on average against a bar of 0.34, though its error in a change is 0.17 where predicting no change has 0.49", "least_change_taken_as_resolved": "0.65 eV"}}, "failed": {"barrier for electrons": "an error in a change of 0.34 eV, against a bar of 0.17 and 0.33 for predicting no change"}}, "limits": "The atoms are at rest and the interfaces abrupt. Each layer is taken as coherent and uniform, whether or not it could be grown so. This method's gaps are mostly too small, by up to about 0.3 eV in cubic III–V compounds, 0.5 in cubic II–VI ones and 0.9 in ZnO, so it can close a narrow gap that is really open. Real interfaces between families mix and dope each other, which is left out. Against the centre of the top levels in cells of 256 atoms, in r²SCAN without spin–orbit coupling, an alloy's valence edge was mostly within 0.04 eV, but up to 0.12 too low in alloys of very unlike anions, whose highest, partly localised level lay up to 0.18 above it. The small cell also mixes the valleys, so the conduction edge can lie 0.3 eV above the cell's lowest level, and is then uncertain by about 0.1.", "definition": "A barrier is the step in energy that a carrier meets in passing from the first layer into the second, as the mean of the superlattice's two interfaces. For electrons it is the second layer's conduction edge less the first's, and for holes the first layer's valence edge less the second's.", "barriers_eV": {"HSE06": {"electrons": -0.274, "holes": -1.587}, "HSE06 with spin–orbit coupling": {"electrons": -0.274, "holes": -1.495}}, "alignment_as_calculated": "of type I, with both carriers in the second layer, though its smaller barrier is near enough to zero for the method's error to change the type", "first_layer": {"material": "MgSe0.1875Te0.8125", "cell": "one special quasirandom structure of 32 atoms", "unstrained_a_by_Vegards_law_A": 6.355, "mean_strain_in_plane_percent": 0.0, "strain_along_growth_axis_percent": -0.1, "mean_tensile_stress_in_plane_GPa": 0.0, "mean_bond_lengths_A": {"Mg–Se": 2.609, "Mg–Te": 2.787}, "band_gap_eV": {"HSE06": 3.107, "HSE06 with spin–orbit coupling": 2.877}, "HSE06_valleys_above_conduction_edge_eV": {"Γ": [0.0], "X": [0.41, 0.43, 0.38], "Δ": [0.56, 0.58, 0.53], "L": [0.99, 0.99, 1.0, 1.0]}, "splitting_of_top_two_valence_bands_from_its_parents_under_this_strain_eV": 0.0, "small_cells_own_highest_level_above_the_valence_edge_eV": 0.026, "structure_before_relaxing": {"cell_A": [[8.987, 0.0, 0.0], [0.0, 12.71, 0.0], [0.0, 0.0, 8.987]], "symbols": ["Mg", "Se", "Mg", "Se", "Mg", "Te", "Mg", "Te", "Mg", "Se", "Mg", "Te", "Mg", "Te", "Mg", "Te", "Mg", "Te", "Mg", "Te", "Mg", "Te", "Mg", "Te", "Mg", "Te", "Mg", "Te", "Mg", "Te", "Mg", "Te"], "positions_A": [[0.0, 0.0, 1.123], [0.0, 1.589, 3.37], [2.247, 3.178, 3.37], [2.247, 4.766, 1.123], [0.0, 0.0, 5.617], [0.0, 1.589, 7.864], [2.247, 3.178, 7.864], [2.247, 4.766, 5.617], [0.0, 6.355, 1.123], [0.0, 7.944, 3.37], [2.247, 9.532, 3.37], [2.247, 11.121, 1.123], [0.0, 6.355, 5.617], [0.0, 7.944, 7.864], [2.247, 9.532, 7.864], [2.247, 11.121, 5.617], [4.494, 0.0, 1.123], [4.494, 1.589, 3.37], [6.74, 3.178, 3.37], [6.74, 4.766, 1.123], [4.494, 0.0, 5.617], [4.494, 1.589, 7.864], [6.74, 3.178, 7.864], [6.74, 4.766, 5.617], [4.494, 6.355, 1.123], [4.494, 7.944, 3.37], [6.74, 9.532, 3.37], [6.74, 11.121, 1.123], [4.494, 6.355, 5.617], [4.494, 7.944, 7.864], [6.74, 9.532, 7.864], [6.74, 11.121, 5.617]]}, "structure_after_relaxing": {"cell_A": [[8.987, 0.0, 0.0], [0.0, 12.71, 0.0], [0.0, 0.0, 8.978]], "symbols": ["Mg", "Se", "Mg", "Se", "Mg", "Te", "Mg", "Te", "Mg", "Se", "Mg", "Te", "Mg", "Te", "Mg", "Te", "Mg", "Te", "Mg", "Te", "Mg", "Te", "Mg", "Te", "Mg", "Te", "Mg", "Te", "Mg", "Te", "Mg", "Te"], "positions_A": [[0.011, 0.093, 1.215], [0.023, 1.623, 3.326], [2.114, 3.182, 3.255], [2.21, 4.767, 1.178], [0.027, 0.139, 5.471], [0.033, 1.608, 7.858], [2.222, 3.314, 7.991], [2.196, 4.742, 5.578], [0.127, 6.339, 1.256], [0.008, 7.898, 3.352], [2.108, 9.426, 3.368], [2.212, 11.117, 1.165], [0.007, 6.444, 5.511], [0.012, 7.885, 7.897], [2.22, 9.548, 7.856], [2.208, 11.123, 5.569], [4.495, -0.013, 1.15], [4.466, 1.652, 3.357], [6.864, 3.088, 3.357], [6.785, 4.791, 1.171], [4.492, -0.005, 5.586], [4.465, 1.627, 7.871], [6.764, 3.206, 7.878], [6.776, 4.765, 5.575], [4.38, 6.227, 1.149], [4.467, 7.932, 3.337], [6.854, 9.403, 3.339], [6.783, 11.123, 1.156], [4.472, 6.325, 5.585], [4.481, 7.907, 7.881], [6.767, 9.54, 7.855], [6.798, 11.124, 5.554]]}}, "second_layer": {"material": "In0.125Al0.8125Ga0.0625Sb", "cell": "one special quasirandom structure of 32 atoms", "unstrained_a_by_Vegards_law_A": 6.206, "mean_strain_in_plane_percent": 2.4, "strain_along_growth_axis_percent": -1.38, "mean_tensile_stress_in_plane_GPa": 2.6, "mean_bond_lengths_A": {"Al–Sb": 2.705, "Ga–Sb": 2.703, "In–Sb": 2.821}, "band_gap_eV": {"HSE06": 1.246, "HSE06 with spin–orbit coupling": 1.109}, "HSE06_valleys_above_conduction_edge_eV": {"L": [0.01, 0.0, 0.31, 0.3], "Γ": [0.07], "X": [0.35, 0.31, 0.24], "Δ": [0.25, 0.25, 0.27]}, "splitting_of_top_two_valence_bands_from_its_parents_under_this_strain_eV": 0.209, "small_cells_own_highest_level_above_the_valence_edge_eV": 0.002, "structure_before_relaxing": {"cell_A": [[8.987, 0.0, 0.0], [0.0, 12.71, 0.0], [0.0, 0.0, 8.653]], "symbols": ["In", "Sb", "Al", "Sb", "Al", "Sb", "Al", "Sb", "Al", "Sb", "Al", "Sb", "Al", "Sb", "Al", "Sb", "Al", "Sb", "Al", "Sb", "Al", "Sb", "In", "Sb", "Al", "Sb", "Al", "Sb", "Al", "Sb", "Ga", "Sb"], "positions_A": [[0.0, 0.0, 1.082], [0.0, 1.589, 3.245], [2.247, 3.178, 3.245], [2.247, 4.766, 1.082], [0.0, 0.0, 5.408], [0.0, 1.589, 7.571], [2.247, 3.178, 7.571], [2.247, 4.766, 5.408], [0.0, 6.355, 1.082], [0.0, 7.944, 3.245], [2.247, 9.532, 3.245], [2.247, 11.121, 1.082], [0.0, 6.355, 5.408], [0.0, 7.944, 7.571], [2.247, 9.532, 7.571], [2.247, 11.121, 5.408], [4.494, 0.0, 1.082], [4.494, 1.589, 3.245], [6.74, 3.178, 3.245], [6.74, 4.766, 1.082], [4.494, 0.0, 5.408], [4.494, 1.589, 7.571], [6.74, 3.178, 7.571], [6.74, 4.766, 5.408], [4.494, 6.355, 1.082], [4.494, 7.944, 3.245], [6.74, 9.532, 3.245], [6.74, 11.121, 1.082], [4.494, 6.355, 5.408], [4.494, 7.944, 7.571], [6.74, 9.532, 7.571], [6.74, 11.121, 5.408]]}, "structure_after_relaxing": {"cell_A": [[8.987, 0.0, 0.0], [0.0, 12.71, 0.0], [0.0, 0.0, 8.655]], "symbols": ["In", "Sb", "Al", "Sb", "Al", "Sb", "Al", "Sb", "Al", "Sb", "Al", "Sb", "Al", "Sb", "Al", "Sb", "Al", "Sb", "Al", "Sb", "Al", "Sb", "In", "Sb", "Al", "Sb", "Al", "Sb", "Al", "Sb", "Ga", "Sb"], "positions_A": [[0.014, -0.053, 1.099], [-0.004, 1.678, 3.324], [2.259, 3.184, 3.258], [2.248, 4.788, 1.081], [0.012, -0.032, 5.394], [0.087, 1.604, 7.496], [2.262, 3.184, 7.563], [2.258, 4.805, 5.412], [0.009, 6.363, 1.092], [0.009, 7.979, 3.246], [2.259, 9.492, 3.262], [2.336, 11.042, 1.091], [0.012, 6.368, 5.401], [-0.009, 7.968, 7.574], [2.259, 9.496, 7.554], [2.245, 11.119, 5.396], [4.483, -0.038, 1.098], [4.496, 1.605, 3.248], [6.728, 3.187, 3.256], [6.74, 4.855, 1.157], [4.481, -0.038, 5.396], [4.406, 1.53, 7.575], [6.723, 3.17, 7.558], [6.735, 4.875, 5.329], [4.484, 6.361, 1.093], [4.484, 7.958, 3.258], [6.727, 9.495, 3.263], [6.658, 11.058, 1.079], [4.485, 6.358, 5.4], [4.499, 7.945, 7.561], [6.724, 9.501, 7.558], [6.741, 11.133, 5.413]]}}, "superlattice_before_relaxing": {"cell_A": [[8.987, 0.0, 0.0], [0.0, 12.71, 0.0], [0.0, 0.0, 35.266]], "symbols": ["Mg", "Se", "Mg", "Se", "Mg", "Te", "Mg", "Te", "Mg", "Se", "Mg", "Te", "Mg", "Te", "Mg", "Te", "Mg", "Te", "Mg", "Te", "Mg", "Te", "Mg", "Te", "Mg", "Te", "Mg", "Te", "Mg", "Te", "Mg", "Te", "Mg", "Se", "Mg", "Se", "Mg", "Te", "Mg", "Te", "Mg", "Se", "Mg", "Te", "Mg", "Te", "Mg", "Te", "Mg", "Te", "Mg", "Te", "Mg", "Te", "Mg", "Te", "Mg", "Te", "Mg", "Te", "Mg", "Te", "Mg", "Te", "In", "Sb", "Al", "Sb", "Al", "Sb", "Al", "Sb", "Al", "Sb", "Al", "Sb", "Al", "Sb", "Al", "Sb", "Al", "Sb", "Al", "Sb", "Al", "Sb", "In", "Sb", "Al", "Sb", "Al", "Sb", "Al", "Sb", "Ga", "Sb", "In", "Sb", "Al", "Sb", "Al", "Sb", "Al", "Sb", "Al", "Sb", "Al", "Sb", "Al", "Sb", "Al", "Sb", "Al", "Sb", "Al", "Sb", "Al", "Sb", "In", "Sb", "Al", "Sb", "Al", "Sb", "Al", "Sb", "Ga", "Sb"], "positions_A": [[0.011, 0.093, 1.215], [0.023, 1.623, 3.326], [2.114, 3.182, 3.255], [2.21, 4.767, 1.178], [0.027, 0.139, 5.471], [0.033, 1.608, 7.858], [2.222, 3.314, 7.991], [2.196, 4.742, 5.578], [0.127, 6.339, 1.256], [0.008, 7.898, 3.352], [2.108, 9.426, 3.368], [2.212, 11.117, 1.165], [0.007, 6.444, 5.511], [0.012, 7.885, 7.897], [2.22, 9.548, 7.856], [2.208, 11.123, 5.569], [4.495, 12.697, 1.15], [4.466, 1.652, 3.357], [6.864, 3.088, 3.357], [6.785, 4.791, 1.171], [4.492, 12.705, 5.586], [4.465, 1.627, 7.871], [6.764, 3.206, 7.878], [6.776, 4.765, 5.575], [4.38, 6.227, 1.149], [4.467, 7.932, 3.337], [6.854, 9.403, 3.339], [6.783, 11.123, 1.156], [4.472, 6.325, 5.585], [4.481, 7.907, 7.881], [6.767, 9.54, 7.855], [6.798, 11.124, 5.554], [0.011, 0.093, 10.193], [0.023, 1.623, 12.304], [2.114, 3.182, 12.233], [2.21, 4.767, 10.156], [0.027, 0.139, 14.449], [0.033, 1.608, 16.836], [2.222, 3.314, 16.969], [2.196, 4.742, 14.556], [0.127, 6.339, 10.234], [0.008, 7.898, 12.33], [2.108, 9.426, 12.346], [2.212, 11.117, 10.143], [0.007, 6.444, 14.489], [0.012, 7.885, 16.874], [2.22, 9.548, 16.834], [2.208, 11.123, 14.547], [4.495, 12.697, 10.128], [4.466, 1.652, 12.335], [6.864, 3.088, 12.335], [6.785, 4.791, 10.149], [4.492, 12.705, 14.564], [4.465, 1.627, 16.849], [6.764, 3.206, 16.855], [6.776, 4.765, 14.553], [4.38, 6.227, 10.127], [4.467, 7.932, 12.315], [6.854, 9.403, 12.317], [6.783, 11.123, 10.134], [4.472, 6.325, 14.563], [4.481, 7.907, 16.859], [6.767, 9.54, 16.833], [6.798, 11.124, 14.532], [0.014, 12.657, 19.054], [8.984, 1.678, 21.28], [2.259, 3.184, 21.214], [2.248, 4.788, 19.037], [0.012, 12.678, 23.35], [0.087, 1.604, 25.451], [2.262, 3.184, 25.518], [2.258, 4.805, 23.367], [0.009, 6.363, 19.048], [0.009, 7.979, 21.201], [2.259, 9.492, 21.217], [2.336, 11.042, 19.047], [0.012, 6.368, 23.357], [8.978, 7.968, 25.53], [2.259, 9.496, 25.51], [2.245, 11.119, 23.352], [4.483, 12.672, 19.054], [4.496, 1.605, 21.204], [6.728, 3.187, 21.212], [6.74, 4.855, 19.113], [4.481, 12.672, 23.352], [4.406, 1.53, 25.53], [6.723, 3.17, 25.514], [6.735, 4.875, 23.284], [4.484, 6.361, 19.048], [4.484, 7.958, 21.214], [6.727, 9.495, 21.219], [6.658, 11.058, 19.035], [4.485, 6.358, 23.356], [4.499, 7.945, 25.517], [6.724, 9.501, 25.513], [6.741, 11.133, 23.369], [0.014, 12.657, 27.71], [8.984, 1.678, 29.935], [2.259, 3.184, 29.869], [2.248, 4.788, 27.692], [0.012, 12.678, 32.005], [0.087, 1.604, 34.107], [2.262, 3.184, 34.173], [2.258, 4.805, 32.022], [0.009, 6.363, 27.703], [0.009, 7.979, 29.857], [2.259, 9.492, 29.873], [2.336, 11.042, 27.702], [0.012, 6.368, 32.012], [8.978, 7.968, 34.185], [2.259, 9.496, 34.165], [2.245, 11.119, 32.007], [4.483, 12.672, 27.709], [4.496, 1.605, 29.859], [6.728, 3.187, 29.867], [6.74, 4.855, 27.768], [4.481, 12.672, 32.007], [4.406, 1.53, 34.185], [6.723, 3.17, 34.169], [6.735, 4.875, 31.94], [4.484, 6.361, 27.704], [4.484, 7.958, 29.869], [6.727, 9.495, 29.874], [6.658, 11.058, 27.69], [4.485, 6.358, 32.011], [4.499, 7.945, 34.172], [6.724, 9.501, 34.168], [6.741, 11.133, 32.024]]}, "superlattice_after_relaxing": {"cell_A": [[8.987, 0.0, 0.0], [0.0, 12.71, 0.0], [0.0, 0.0, 35.266]], "symbols": ["Mg", "Se", "Mg", "Se", "Mg", "Te", "Mg", "Te", "Mg", "Se", "Mg", "Te", "Mg", "Te", "Mg", "Te", "Mg", "Te", "Mg", "Te", "Mg", "Te", "Mg", "Te", "Mg", "Te", "Mg", "Te", "Mg", "Te", "Mg", "Te", "Mg", "Se", "Mg", "Se", "Mg", "Te", "Mg", "Te", "Mg", "Se", "Mg", "Te", "Mg", "Te", "Mg", "Te", "Mg", "Te", "Mg", "Te", "Mg", "Te", "Mg", "Te", "Mg", "Te", "Mg", "Te", "Mg", "Te", "Mg", "Te", "In", "Sb", "Al", "Sb", "Al", "Sb", "Al", "Sb", "Al", "Sb", "Al", "Sb", "Al", "Sb", "Al", "Sb", "Al", "Sb", "Al", "Sb", "Al", "Sb", "In", "Sb", "Al", "Sb", "Al", "Sb", "Al", "Sb", "Ga", "Sb", "In", "Sb", "Al", "Sb", "Al", "Sb", "Al", "Sb", "Al", "Sb", "Al", "Sb", "Al", "Sb", "Al", "Sb", "Al", "Sb", "Al", "Sb", "Al", "Sb", "In", "Sb", "Al", "Sb", "Al", "Sb", "Al", "Sb", "Ga", "Sb"], "positions_A": [[0.003, -0.001, 1.249], [0.029, 1.497, 3.37], [2.137, 3.036, 3.182], [2.209, 4.637, 1.068], [0.014, -0.004, 5.49], [0.025, 1.486, 7.851], [2.221, 3.186, 7.92], [2.204, 4.608, 5.505], [0.125, 6.315, 1.172], [0.022, 7.773, 3.351], [2.13, 9.272, 3.353], [2.206, 10.96, 1.122], [0.011, 6.308, 5.485], [0.018, 7.763, 7.862], [2.231, 9.424, 7.817], [2.209, 10.999, 5.53], [4.493, 12.58, 1.107], [4.476, 1.501, 3.348], [6.861, 2.949, 3.35], [6.781, 4.742, 1.225], [4.49, 12.584, 5.591], [4.46, 1.499, 7.868], [6.753, 3.077, 7.848], [6.781, 4.633, 5.559], [4.37, 6.184, 1.071], [4.476, 7.787, 3.347], [6.862, 9.254, 3.308], [6.784, 10.976, 1.105], [4.483, 6.183, 5.587], [4.477, 7.773, 7.87], [6.757, 9.396, 7.816], [6.784, 10.988, 5.517], [-0.001, -0.038, 10.175], [0.03, 1.495, 12.265], [2.134, 3.047, 12.156], [2.204, 4.638, 10.087], [0.011, -0.018, 14.387], [-0.002, 1.53, 16.71], [2.239, 3.173, 16.847], [2.199, 4.623, 14.455], [0.116, 6.213, 10.192], [0.021, 7.767, 12.296], [2.127, 9.29, 12.306], [2.207, 10.987, 10.108], [0.003, 6.319, 14.457], [-0.002, 7.821, 16.851], [2.255, 9.483, 16.863], [2.198, 10.973, 14.512], [4.494, 12.559, 10.115], [4.469, 1.5, 12.342], [6.86, 2.942, 12.297], [6.776, 4.657, 10.121], [4.492, 12.534, 14.565], [4.493, 1.469, 16.865], [6.744, 3.168, 16.861], [6.785, 4.633, 14.499], [4.372, 6.093, 10.11], [4.477, 7.791, 12.309], [6.864, 9.255, 12.274], [6.779, 10.983, 10.095], [4.488, 6.167, 14.547], [4.494, 7.786, 16.845], [6.732, 9.494, 16.851], [6.795, 10.97, 14.479], [-0.003, 12.705, 19.163], [8.984, 1.834, 21.296], [2.259, 3.341, 21.258], [2.249, 4.889, 19.073], [0.014, 12.814, 23.367], [0.09, 1.739, 25.478], [2.26, 3.328, 25.565], [2.253, 4.95, 23.416], [-0.002, 6.377, 19.146], [0.003, 8.125, 21.194], [2.26, 9.648, 21.224], [2.356, 11.184, 19.057], [0.011, 6.517, 23.363], [8.979, 8.106, 25.545], [2.256, 9.636, 25.543], [2.243, 11.247, 23.381], [4.494, 12.776, 19.166], [4.494, 1.77, 21.244], [6.726, 3.345, 21.223], [6.737, 4.892, 19.05], [4.477, 12.805, 23.373], [4.403, 1.67, 25.547], [6.725, 3.307, 25.536], [6.735, 5.02, 23.305], [4.494, 6.383, 19.153], [4.488, 8.103, 21.218], [6.725, 9.65, 21.256], [6.629, 11.174, 19.071], [4.482, 6.502, 23.368], [4.496, 8.083, 25.536], [6.724, 9.638, 25.554], [6.741, 11.269, 23.413], [0.01, 12.803, 27.754], [8.98, 1.817, 29.995], [2.26, 3.317, 29.931], [2.245, 4.923, 27.748], [0.024, 12.836, 32.088], [0.122, 1.649, 34.281], [2.234, 3.291, 34.214], [2.254, 4.946, 32.089], [0.009, 6.503, 27.719], [0.005, 8.12, 29.87], [2.261, 9.629, 29.899], [2.333, 11.182, 27.732], [0.016, 6.505, 32.018], [9.008, 8.037, 34.205], [2.24, 9.565, 34.086], [2.25, 11.277, 32.022], [4.479, 12.813, 27.725], [4.5, 1.745, 29.871], [6.726, 3.334, 29.903], [6.741, 4.992, 27.795], [4.47, 12.848, 32.038], [4.372, 1.66, 34.231], [6.752, 3.161, 34.088], [6.733, 5.02, 31.984], [4.484, 6.496, 27.721], [4.486, 8.091, 29.884], [6.724, 9.643, 29.91], [6.654, 11.2, 27.726], [4.477, 6.516, 32.042], [4.479, 8.052, 34.217], [6.754, 9.51, 34.067], [6.739, 11.295, 32.061]]}, "run_times": ["r²SCAN+rVV10 relaxation of a strained layer in VASP, 2 runs (32 atoms): 1,815 to 4,839 s each on 16 vCPUs (AMD EPYC).", "r²SCAN and HSE06 levels of a strained layer in VASP, 2 runs (32 atoms): 857 to 1,726 s each on 16 vCPUs (AMD EPYC).", "r²SCAN levels of a strained layer, without and with spin–orbit coupling, in VASP, 2 runs (32 atoms): 652 to 1,138 s each on 16 vCPUs (AMD EPYC).", "r²SCAN relaxation of the superlattice in VASP (128 atoms): 2,584 s on 60 vCPUs (AMD EPYC)."]}